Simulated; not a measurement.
{"formula": "AuInSe2", "space_group": "P-42_1m", "property": "band gap", "method": {"name": "HSE06, without phonons or spin–orbit coupling, but for the values that name the coupling", "program": "dft", "known_error": "In our tests on 150 semiconductors to which it gave 1 to 4 eV, HSE06 missed the measured gap by 0.3 eV on average, and was up to about 1 eV too narrow in ionic ones."}, "notes": ["HSE06's band edges were sought on its k-mesh, at points where the ground state's bands lie at or near their edges, and where its own levels pointed to a narrower gap. So a place that symmetry doesn't fix is usually taken from those bands, and is only rough.", "The change that spin–orbit coupling makes to the gap is from HSE06 made self-consistent with it.", "In our tests on 16 gaps under 4 eV, HSE06 with the coupling was 0.2 eV narrower than measured on average, and it can be 1 eV narrower in an ionic crystal.", "Coordinates of k are in the reciprocal axes of the conventional cell."], "caution": "The crystal's structure or ground state is in some doubt; see the notes after the results.", "structure": {"cell": {"a": 5.818, "c": 6.338}, "sites": [["Au", "2c", 0, 0.5, 0.3031], ["In", "2a", 0, 0, 0], ["Se", "4e", 0.2077, 0.7077, 0.742]], "relaxed_in": "r²SCAN+rVV10", "starting_structure": "a calculated one from the Alexandria database"}, "values": {"band_gap_eV": 2.4, "gap_type": "indirect", "valence_top_at": "near k = (0.43, 0, 0.5)", "conduction_bottom_at": "near k = (0, 0, 0.13)", "least_direct_gap_eV": 2.62, "least_direct_gap_at": "Γ", "band_gap_with_spin_orbit_eV": 2.28, "least_direct_gap_with_spin_orbit_eV": 2.56}, "ground_state": {"method": "r²SCAN+rVV10", "program": "dft", "energy_above_hull_meV_per_atom": 23, "band_gap_eV": 1.92, "band_gap_with_spin_orbit_eV": 1.77, "magnetic_order": "none"}, "notes_on_the_results": {"notes": ["The remaining notes are on the crystal's structure and ground state.", "Another structure of this formula, one from OQMD in space group I-42m, lies 7 meV per atom below the crystal."]}, "run_times": {"this_property": ["HSE06 single point with band energies, 2 runs (8 atoms): 11 s (3×3×3 k-mesh, bands at 3 k-points) and 20 s (54 k-points, bands at 5 k-points) on 16 vCPUs (AMD EPYC).", "HSE06+SOC single point with band energies (8 atoms, 3×3×3 k-mesh, bands at 3 k-points): 84 s on 16 vCPUs (AMD EPYC).", "Together these used 31 vCPU-minutes."]}}